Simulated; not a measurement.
{"formula": "YTaO4", "space_group": "I4_1/a", "property": "dielectric response", "method": {"name": "r²SCAN perturbation theory, at 0 K", "program": "dft", "known_error": "In our tests against measurements, in r²SCAN, electronic permittivities under 5, in transition metals' compounds, were typically 10% off (4 crystals), and static ones under 20 were 4% off (85, mostly measured at room temperature)."}, "notes": ["The indices and the reflectance, at normal incidence, hold well below the gap and above the vibrations, and the polarisability is by Clausius and Mossotti's relation. A single permittivity is a mean over directions, and the single index and the reflectance follow from the mean electronic permittivity. The principal indices are listed lowest first, and the birefringence is their spread.", "Tensors have x along a and y in the plane of a and b, and a Born tensor is that of the atom at its site's listed position, with a row for each direction of the field.", "The listed frequencies are harmonic, at Γ and transverse, with each degenerate set given once. Stability away from Γ wasn't calculated.", "The values leave out spin–orbit coupling.", "The remaining notes are on the crystal's structure and ground state.", "In a wide-gap oxide of Ti, V, Nb, Ta, Mo or W, the gap in r²SCAN is typically 0 to 15% below the measured edge of absorption, by our tests."], "caution": "The crystal's structure or ground state is in some doubt; see the notes after the results.", "structure": {"origin_choice": 2, "cell": {"a": 5.198, "c": 10.96}, "sites": [["Y", "4a", 0, 0.25, 0.125], ["Ta", "4b", 0, 0.25, 0.625], ["O", "16f", 0.1793, 0.0015, 0.7156]], "relaxed_in": "r²SCAN", "starting_structure": "a guess, made by putting other elements into another crystal's structure, and relaxing or resizing it with learned potentials"}, "values": {"static_permittivity": 19.1, "electronic_permittivity": 4.23, "ionic_permittivity": 14.8, "refractive_index": 2.06, "principal_refractive_indices": [2.024, 2.072, 2.072], "birefringence": 0.048, "reflectance_below_the_gap": 0.119, "electronic_polarisability_Å3_per_formula_unit": 9.16, "static_permittivity_tensor": [[21.2, 0, 0], [0, 21.2, 0], [0, 0, 14.8]], "electronic_permittivity_tensor": [[4.29, 0, 0], [0, 4.29, 0], [0, 0, 4.09]], "born_charges_e": [{"site": "Y", "mean": 4.19, "tensor": [[4.32, -0.2, 0], [0.2, 4.32, 0], [0, 0, 3.92]]}, {"site": "Ta", "mean": 5.24, "tensor": [[5.33, 0.24, 0], [-0.24, 5.33, 0], [0, 0, 5.07]]}, {"site": "O", "mean": -2.36, "tensor": [[-2.23, 0.77, -0.48], [0.79, -2.59, 0.65], [-0.36, 0.71, -2.25]]}], "infrared_active_frequencies_cm-1": [117, 123, 209, 218, 351, 461, 642, 655], "permittivity_that_each_adds": [5.86, 0.5, 2.87, 2.19, 1.18, 0.44, 1.37, 0.42], "other_optical_frequencies_cm-1": [80, 128, 191, 218, 240, 276, 324, 339, 350, 437, 452, 539, 701, 718, 816, 818], "highest_polar_longitudinal_frequency_cm-1": 813}, "measured": ["Measured on YTaO4 (C2/c): highest zone-centre phonon 825 cm⁻¹ (powder, Raman at room temperature)."], "ground_state": {"method": "r²SCAN", "program": "dft", "energy_above_hull_meV_per_atom": 15, "magnetic_order": "none"}, "notes_on_the_results": {"notes": ["Of the 14.8 that the ions add to the mean permittivity, 5.86 comes from the vibration at 117 cm⁻¹ (kinetic energy 85% O and 13% Ta), 2.87 from that at 209 cm⁻¹ (70% Y, 18% Ta and 12% O) and 2.19 from that at 218 cm⁻¹ (56% O and 42% Y). The polar vibrations' mean frequency, weighted by what each adds and taken over inverse squares, is 158 cm⁻¹.", "The lowest optical vibration's kinetic energy is 79% Ta and 16% O, and the highest one's 100% O.", "The structure's symmetry forbids piezoelectricity.", "The remaining notes are on the crystal's structure and ground state.", "The crystal lies 15 meV per atom above another structure of this formula, a measured one (COD 1535553) in space group P2/c."]}, "run_times": {"this_property": ["r²SCAN DFPT Γ-point phonons, permittivity and Born charges with their ground state (12 atoms, 75 k-points, further k-points of its own for the field's response): 15 s on 16 vCPUs (AMD EPYC)."]}}